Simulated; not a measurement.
{"formula": "Sc2PtAl", "space_group": "Pmm2", "property": "Bader charges", "method": {"name": "r²SCAN, with Bader's analysis of the density", "program": "our DFT code", "known_error": "In our tests on over 100 crystals, our DFT code's and VASP's mean charges of an element differed by 0.01 e in the median, and by about 0.3 e at most, in perchlorates, where our DFT code's match a calculation with all the electrons."}, "notes": ["A Bader charge is not an oxidation state: in a salt it's usually smaller, and in an alloy it also counts how the atoms share the space.", "Our own script averages the atoms' charges, and gives any maximum of the density on a bond between two like atoms of a non-metal or metalloid to those atoms.", "Electrons between the atoms, as in an electride, count as an atom's unless the density has a maximum there.", "The values leave out spin–orbit coupling."], "structure": {"cell": {"a": 3.315, "b": 4.601, "c": 4.839}, "sites": [["Sc", "1a", 0, 0, 0], ["Sc", "1b", 0, 0.5, 0.4313], ["Pt", "1c", 0.5, 0, 0.5453], ["Al", "1d", 0.5, 0.5, 0.906]], "relaxed_in": "r²SCAN", "starting_structure": "a calculated one from the Alexandria database"}, "values": {"mean_charges_e": {"Sc": 1.5, "Pt": -2.38, "Al": -0.63}, "mean_basin_volumes_Å3": {"Sc": 11.3, "Pt": 30.0, "Al": 21.2}}, "ground_state": {"method": "r²SCAN", "program": "our DFT code", "energy_above_hull_meV_per_atom": 75, "magnetic_order": "none"}, "run_times": {"this_property": ["Our DFT code, r²SCAN single point with Bader charges (4 atoms, 2,860 k-points): 45 s on 4 vCPUs (Intel Xeon)."]}}